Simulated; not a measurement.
{"step": "chain-C6* → CCCC* + C2*", "abbreviations": {"chain-C6": "a chain of bare carbon atoms, C6"}, "face": "CoSi₂(111)", "about": "Part of a survey of atoms and small clusters of C, B, Si and P, some with N or O, which a precursor or co-reactant might leave in the thermal atomic layer deposition of CoSi2 on itself. The slab was cut from the crystal at rev-vdW-DF2's lattice (a = 5.349 Å), and is 10.7 Å thick, with its lowest 50% of atoms held and Si outermost. In rev-vdW-DF2 it had the lowest surface energy of 18 endings of 9 low-index faces that aren't polar, each in its smallest cell, at chemical potentials midway between those of the film's equilibria with its two neighbouring solids. In rev-vdW-DF2's tests of this slab with Cl, CO and an adatom, a finer k-mesh than the energies' moved an energy of adsorption by up to 0.02 eV (1.6%), a wider cell (where the site was the same) by 0.01 eV (1.2%), and more held layers by 0.09 eV (7.5%), where the percentages are of those energies' mean size.", "method": "Plane-wave PAW DFT in our DFT code. rev-vdW-DF2 made the structures and vibrations, from starts that learned potentials proposed, and r²SCAN+rVV10, optB88-vdW and RPBE are single points on those structures. optB88-vdW is close kin to rev-vdW-DF2, so their agreement shows little, and RPBE has no dispersion, so it binds large fragments too weakly. A star marks what is adsorbed. Each fragment is alone in its cell on a clean face, where a film that grows is crowded and rough. Energies are electronic, with no zero-point energy unless they say so. The slab is Co36Si72, with its lowest 54 atoms held, in a cell of 1.12 nm² by 25 Å, with a dipole correction. Its k-mesh is 2×2 shifted for structures and 3×3 shifted for energies, which are extrapolated from a Gaussian smearing of 0.2 eV. Each energy had a search for lower electronic states. rev-vdW-DF2's also tested for a magnet, and the other methods have spin only where it found one. Wavenumbers are with the slab held still, so by the reduced mass the stretch of a bond to one of its atoms is too low, by up to about half where that atom is much the lighter. Reactants and products are each at their lowest found, and apart, from runs that aren't among those timed here. Atoms count as bonded within 1.22 times the sum of their covalent radii plus 0.1 Å, and hollows of different stacking aren't told apart.", "search": "The learned potential PET-MAD began 18 scans and 40 guesses with the bonds half made, and refined the lowest, which it also tried at 24 other places. Another learned potential climbed from 32 copies of the lowest tops. DFT tried 2 of the lowest paths, and a lower one may exist. Moves between sites and conformers are taken to be faster than the step. One calculator jumped between all these structures, which is the likely cause of any warning on its trajectory's energy.", "known_errors": ["Against 15 barriers of small molecules on Ru, Rh, Ir and NiAl, derived from measurements (three are those of functionals that match molecular beams, one of them RPBE), the mean absolute error was 0.41 eV (46% of the mean size) in rev-vdW-DF2, 0.50 (55%) in r²SCAN+rVV10, 0.35 (39%) in optB88-vdW and 0.16 (18%) in RPBE. On average rev-vdW-DF2 put the 7 from the gas 0.56 eV (77%) too low, the 5 splittings on the surface 0.29 eV (31%) too low and the 3 recombinations 0.28 eV (22%) too high. In rev-vdW-DF2, 29 differences between them of over 0.2 eV (0.87 on average) were 58% off, and 86% had the right sign. So rev-vdW-DF2 missed our pass mark (0.2 eV and 25%, with differences under 50% off and 85% right in sign). RPBE met it. Trends between faces are barely tested. No measured case had a halogen, a precursor or a large ligand, or was on Mo or a silicide.", "No measured case had B, Si, P, a bare cluster or a C–C scission, and the error in an energy of formation grows with each atom.", "A random 162 steps were searched again on PET-MAD alone, about three times as hard and from another seed. In rev-vdW-DF2 its top was over 0.1 eV lower (about 14% of a typical barrier) in 24, and that much higher in 11. Only 10 of the lower ones were converged saddles that lead to the products, and those were at most 0.5 eV lower.", "As a test of the program alone, VASP made r²SCAN+rVV10 single points on the same structures for 1099 steps of smaller fragments without spin. Its barriers differed from our DFT code's by a mean 0.004 eV (0.6% of their mean size), and by at most 0.03."], "outcome": "The top is a saddle that was converged on DFT's forces, with a negative curvature along its mode. DFT relaxations from its two sides gave the structures before and after it. Those could stop at 0.05 eV/Å, so either may be a shelf and no true minimum.", "top_above_the_reactants_eV": {"rev-vdW-DF2": 1.12, "r²SCAN+rVV10": 1.24, "optB88-vdW": 0.94, "RPBE": 1.01, "range": "0.30 eV, 28% of their mean size (0.30 eV without RPBE)"}, "reaction_energy_eV": {"rev-vdW-DF2": 0.42, "r²SCAN+rVV10": 0.24, "optB88-vdW": 0.33, "RPBE": 0.3, "range": "0.18 eV, 56% of their mean size (0.18 eV without RPBE)", "signs": "agree"}, "rates": {"about": "By transition-state theory, at kT/h over the highest in free energy of the top and the two sides, with no tunnelling, diffusion or count of equivalent paths. Where two fragments meet, a constant is per site, and is to be multiplied by both coverages. The adsorbate's atoms vibrate harmonically on a rigid slab, with imaginary modes and those under 50 cm⁻¹ raised to that, which understates the entropy of what is loosely bound.", "°C": [200, 300, 400], "forward": {"rev-vdW-DF2_zero_point_change_to_the_top_eV": -0.07, "rev-vdW-DF2_prefactor_over_the_top_at_300_°C_per_s": "2.5e+13", "log10_rate_constant_per_s": {"rev-vdW-DF2": [2.2, 4.2, 5.7], "r²SCAN+rVV10": [0.9, 3.2, 4.8], "optB88-vdW": [4.1, 5.8, 7.0], "RPBE": [3.3, 5.1, 6.4], "range": [3.2, 2.6, 2.2], "range_without_RPBE": [3.2, 2.6, 2.2]}}, "backward": {"rev-vdW-DF2_zero_point_change_to_the_top_eV": -0.04, "rev-vdW-DF2_prefactor_over_the_top_at_300_°C_per_s": "9.1e+12", "log10_rate_constant_per_s": {"rev-vdW-DF2": [5.9, 7.2, 8.1], "r²SCAN+rVV10": [2.7, 4.5, 5.8], "optB88-vdW": [6.8, 7.9, 8.7], "RPBE": [5.7, 7.0, 7.9], "range": [4.1, 3.4, 2.9], "range_without_RPBE": [4.1, 3.4, 2.9]}}}, "in_rev-vdW-DF2": {"apart": {"chain-C6*": "C to 2 Co and 2 Si; C to 1 Co and 1 Si (×4); C to 1 Si", "C2*": "C to 1 Co and 1 Si (×2)", "CCCC*": "C to 1 Co and 2 Si; C to 1 Co and 1 Si (×2); C to 2 Co and 2 Si"}, "along_the_path": {"before": {"eV_against_the_top_on_the_structures_mesh": -0.81, "parting_C2–C3_Å": 1.48, "bonded": "C to 1 Co and 1 Si (×4); C to 1 Si (×2)"}, "top": {"eV_against_the_top_on_the_structures_mesh": 0.0, "parting_C2–C3_Å": 2.25, "bonded": "C to 1 Co and 1 Si (×5); C to 1 Si"}, "after": {"eV_against_the_top_on_the_structures_mesh": -0.23, "parting_C2–C3_Å": 3.07, "bonded": "C to 1 Co and 1 Si (×5); C to 1 Si"}}, "at_the_top": {"bonds_to_the_slab_Å": {"C1–Si(s)": [1.84], "C1–Co(s)": [2.0], "C2–Si(s)": [1.86], "C2–Co(s)": [2.25], "C3–Si(s)": [1.86], "C3–Co(s)": [1.99], "C4–Si(s)": [1.92], "C4–Co(s)": [2.12], "C5–Si(s)": [1.88], "C6–Si(s)": [1.86], "C6–Co(s)": [1.94]}, "own_bonds_Å": {"C1–C2": 1.3, "C3–C4": 1.38, "C4–C5": 1.48, "C5–C6": 1.37}, "bader_charge_e": -4.77, "bader_charges_e": {"C1": -0.85, "C2": -0.83, "C3": -0.83, "C4": -0.66, "C5": -0.66, "C6": -0.95}, "work_function_eV": {"clean": 5.15, "with_it": 5.15}, "d_band_centre_of_the_bonded_atoms_when_clean_eV": -1.26, "largest_move_of_a_slab_atom_Å": 1.22, "wavenumbers_cm-1": "315i 264 317 327 382 401 420 453 460 481 518 604 642 727 945 1302 1324 1613", "structure_Å": "C1 0.00 0.00 1.17; C2 1.26 -0.31 1.27; C3 1.69 -2.52 1.14; C4 3.07 -2.60 1.23; C5 4.00 -1.50 1.55; C6 5.28 -1.54 1.06; Co(s) 0.58 0.78 -0.58; Si(s) -1.53 -0.30 0.20; Si(s) 3.06 0.01 0.94; Co(s) 2.35 -2.29 -0.73; Si(s) 0.35 -3.39 0.18; Si(s) 4.18 -3.66 0.08; Co(s) 6.01 -2.47 -0.49; Si(s) 6.09 -0.11 0.18"}}, "doubts": ["Some of these results are doubtful; see the notes after them."], "notes_on_the_results": {"doubts": ["chain-C6* moves an atom of the slab by 0.99 Å, so it doesn't simply lie on the face as that was cut.", "CCCC* moves an atom of the slab by 1.12 Å, so it doesn't simply lie on the face as that was cut.", "The top moves an atom of the slab by 1.22 Å, so it doesn't simply lie on the face as that was cut."]}, "run_times": ["a search for a fragment's poses with the learned potential PET-MAD (114 atoms): 749 s on 16 vCPUs (Intel Xeon).", "a search for a step's saddles with the learned potential PET-MAD (114 atoms): 778 s on 16 vCPUs (AMD EPYC).", "rev-vdW-DF2 search for a saddle and its ends in our DFT code, with the learned potential PET-MAD choosing the steps (114 atoms): 2,749 s on 16 vCPUs (Intel Xeon).", "rev-vdW-DF2 relaxation of a slab in our DFT code (108 atoms): 32 s on 16 vCPUs (AMD EPYC).", "rev-vdW-DF2 single point on a slab in our DFT code, with a search for lower electronic states, 3 runs (108 to 114 atoms): 21 to 845 s each on 16 vCPUs (AMD EPYC, Intel Xeon).", "r²SCAN+rVV10 single point on a slab in our DFT code, with a search for lower electronic states, 2 runs (108 to 114 atoms): 135 to 238 s each on 16 vCPUs (AMD EPYC, Intel Xeon).", "optB88-vdW single point on a slab in our DFT code, with a search for lower electronic states, 2 runs (108 to 114 atoms): 38 to 117 s each on 16 vCPUs (AMD EPYC, Intel Xeon).", "RPBE single point on a slab in our DFT code, with a search for lower electronic states, 2 runs (108 to 114 atoms): 31 to 46 s each on 16 vCPUs (AMD EPYC).", "searches for saddles and their ends with a learned potential, and not DFT (114 atoms): 13 s on one shared H100.", "rev-vdW-DF2 force constants of an adsorbate by finite differences in our DFT code (114 atoms): 441 s on 16 vCPUs (AMD EPYC)."]}